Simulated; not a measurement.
{"formula": "La2IrZn", "space_group": "P2_1/m", "property": "Mössbauer parameters", "of": {"nucleus": "193Ir"}, "method": {"name": "r²SCAN", "program": "dft", "known_error": "These runs use's own PAW data, which differ from the ground state's."}, "notes": ["Spin–orbit coupling is left out, which can move the gradients at and beside Ir. In our tests it moved some heavy elements' by next to nothing, and Bi's in Bi₂Se₃ by over half."], "caution": "The crystal's structure or ground state is in some doubt; see the notes after the results.", "structure": {"cell": {"a": 6.119, "b": 4.413, "c": 8.137, "beta": 111.41}, "sites": [["La", "2e", 0.1815, 0.25, 0.4182], ["La", "2e", 0.7255, 0.25, 0.941], ["Ir", "2e", 0.1383, 0.25, 0.784], ["Zn", "2e", 0.6355, 0.25, 0.2849]], "relaxed_in": "r²SCAN", "starting_structure": "a calculated one from the Alexandria database"}, "values": {"sites": {"Ir": {"isomer_shift_mm_per_s": 2.19, "quadrupole_splitting_mm_per_s": 3.26, "Vzz_1e21_V_per_m2": 21.2, "asymmetry": 0.04, "Vzz_axis": "at 85° to its shortest bond (to Zn)"}}}, "ground_state": {"method": "r²SCAN", "program": "dft", "energy_above_hull_meV_per_atom": 16, "magnetic_order": "none"}, "notes_on_the_results": {"notes": ["The parameters are for atoms at rest. Velocities are for the γ ray of 73 keV. The splitting has the sign of eQVzz, for the ground level's tabulated quadrupole moment Q of +751 mb (Stone, IAEA, INDC(NDS)-0833, 2021).", "By Löwdin's projections in the DFT code, Ir's d orbitals hold 8.16 electrons, and dxy + dx²−y² − (dxz + dyz)/2 − dz² is 0.00, with z along the axis of Vzz. These counts move charge from anions to cations, so they compare only between sites with like neighbours, and to about 0.03 electron. A positive imbalance makes Vzz more positive, but uneven p orbitals, which aren't counted, often outweigh it.", "The isomer shift is against Ir metal, from the density at the nucleus by a straight line that is fitted to the measured shifts of 7 sites. So few sites make the known error itself unsure, and five of them are complex ions, which we calculated in salts of our own choice.", "The remaining notes are on the crystal's structure and ground state.", "Learned potentials relaxed some other structures of this formula and put them higher, and DFT didn't calculate them, so one may still be lower."]}, "run_times": {"this_property": ["r²SCAN single point with electric field gradients (8 atoms, 2,002 k-points): 91 s on 16 vCPUs (Intel Xeon).", "r²SCAN single point with electric field gradients on a coarser k-mesh as a check (8 atoms, 960 k-points): 77 s on 4 vCPUs (Intel Xeon).", "r²SCAN single point (8 atoms, 432 k-points): 19 s on 16 vCPUs (AMD EPYC).", "Together these used 34 vCPU-minutes."]}}